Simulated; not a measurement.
{"material": "amorphous Nb₅₈Zr₃₀Ti₇Hf₅ oxide", "family": "optical oxide films and glasses", "design": {"base": "Nb", "second": "Zr", "second_percent": 30, "third": "Ti", "third_percent": 7, "fourth": "Hf", "fourth_percent": 5}, "nominal_atomic_percent": {"Hf": 1.52, "Nb": 17.63, "O": 69.6, "Ti": 2.13, "Zr": 9.12}, "method": "The learned potential PET-MAD-S 1.6 cooled 6 melts of about 102 atoms (starting temperature 3700 to 4300 K) at 82 to 95 K/ps, with its pressure corrected to DFT's, to 45% of their starting temperature, and then to 300 K in a few ps. r²SCAN+rVV10 then relaxed each glass's atoms and volume at 0 K. Springs kept the hot anions from pairing. So fast a quench leaves more disorder than a real glass has, and the composition may really crystallise or unmix. VASP then calculated the cells in r²SCAN+rVV10 at one k-point, without spin. A cell counts as relaxed if no force is over 0.15 eV/Å. A learned potential proposes how the ions follow a strain or a field, and directions in which it slides are pinned. That can leave one cell's modulus a fifth too high. The moduli are Voigt's averages, an upper bound. Neighbours are counted within 1.32 times the cation's usual distance to its three nearest anions, and their means are over the cations. The mean bond length averages each kind of bond's median. The formation energy is from the elements' crystals and molecules, whose runs had their own cutoff and k-meshes, with no correction. The electrons' responses are plain r²SCAN's. The spectrum is of independent electrons on a finer mesh, with the empty bands raised by HSE06's shift. Tauc's line is fitted where α is 30,000 to 200,000 per cm, and no gap is given where it ends well below the cells' lowest transitions. The index is at 633 nm, from ε∞ in a finite field, with that spectrum's dispersion.", "check_against_measurements": {"summary": "Against measurements on dense films and bulk glasses of oxides and oxynitrides, this method's mean error, and its root-mean-square error in a change, were: density 1% low and 5% (45 cases); Young's modulus 18% low and 21% (29 cases); index 1% high and 3% (34 cases); dielectric constant κ 3% low and 37% (76 cases); Tauc gap 13% low and 23% (31 cases, and 1 with no value). Over amorphous materials of all sorts, they were 1% high and 2% for 50 bond lengths, and 1% high and 13% for 53 coordination numbers. No formation energy or thermal conductivity was compared.", "properties": {"density": {"bar": "met", "least_change_taken_as_resolved": "12%"}, "Young's modulus": {"bar": "missed, with an error in a change of 21% (23% among films), against a bar of 11% and 64% for predicting no change", "least_change_taken_as_resolved": "26%"}, "refractive index": {"bar": "missed, with an error in a change of 4.1% among films, against a bar of 3.5% and 19% for predicting no change", "least_change_taken_as_resolved": "7%"}, "dielectric constant κ": {"bar": "missed, with an error in a change of 37% (45% among films), against a bar of 15% and 90% for predicting no change", "least_change_taken_as_resolved": "57%"}, "Tauc gap": {"bar": "missed, with an error in a change of 23%, against a bar of 9% and 39% for predicting no change", "least_change_taken_as_resolved": "26%"}, "mean bond length": {"bar": "missed, with an error in a change of 2.7% among films, against a bar of 2% and 22% for predicting no change", "least_change_taken_as_resolved": "4%"}, "mean coordination number": {"bar": "missed, with an error in a change of 13% (15% among films), against a bar of 10% and 69% for predicting no change", "least_change_taken_as_resolved": "17%"}}}, "known_limit": "In the comparison with measurements, five of nine films with much La or Zr had a calculated κ of 1.6 to 1.8 times the measured one, though two of LaLuO₃ had a third too little. So a rise in κ that comes from adding either may not be real.", "density_g_per_cm3": {"mean": 4.882, "standard_error": 0.089, "cells": 6}, "youngs_modulus_gpa": {"mean": 89.633, "standard_error": 3.364, "cells": 6}, "refractive_index": {"mean": 2.222, "standard_error": 0.018, "cells": 4}, "static_dielectric_constant": {"mean": 23.993, "standard_error": 1.815, "cells": 4}, "tauc_gap_ev": {"mean": 4.239, "standard_error": 0.033, "cells": 4}, "mean_coordination": {"mean": 5.93, "standard_error": 0.041, "cells": 6}, "mean_bond_length_angstrom": {"mean": 2.019, "standard_error": 0.003, "cells": 6}, "formation_energy_ev_per_atom": {"mean": -3.132, "standard_error": 0.006, "cells": 6}, "reuss_lower_bound_on_youngs_modulus_gpa": 75.078, "neighbours": {"Hf": {"O": {"number": 6.111, "median_distance_angstrom": 2.076}}, "Nb": {"O": {"number": 5.778, "median_distance_angstrom": 1.969}}, "O": {"Hf": {"number": 0.13, "median_distance_angstrom": 2.076}, "Nb": {"number": 1.472, "median_distance_angstrom": 1.969}, "Ti": {"number": 0.16, "median_distance_angstrom": 1.914}, "Zr": {"number": 0.825, "median_distance_angstrom": 2.121}}, "Ti": {"O": {"number": 5.231, "median_distance_angstrom": 1.914}}, "Zr": {"O": {"number": 6.364, "median_distance_angstrom": 2.121}}}, "spectrum": {"note": "Near and below the gap it includes the defect states that so fast a quench leaves.", "photon_energy_ev": [3.2, 3.7, 4.2, 4.7, 5.2, 5.7, 6.2, 6.7, 7.2], "epsilon_2": [0.0, 0.0, 0.017, 0.694, 2.587, 4.692, 5.677, 6.057, 5.713]}, "notes_on_the_results": {"remarks": ["HSE06's highest filled and lowest empty levels at Γ, which may be a defect's, lie 4.33, 4.26, 4.10, 4.31 eV apart in the cells. It puts the six levels on each side of the gap 1.09 eV further apart, on average, than r²SCAN does.", "Tauc's line is fitted to the cells' mean r²SCAN spectrum of independent electrons, raised by that much, where α is 30,000 to 200,000 cm⁻¹. α first reaches 10,000 cm⁻¹ at 4.40 eV and 100,000 cm⁻¹ at 4.90 eV.", "The cells' own indices are 2.212, 2.224, 2.182, 2.270, and those cells' mean density is 4.985 g/cm³."]}, "run_times": ["melt and quench on the learned potential PET-MAD-S 1.6 (with VASP's single points, to correct its pressure), 6 runs (99 to 102 atoms): 10,118 to 17,154 s each on 4 vCPUs (AMD EPYC).", "r²SCAN+rVV10 relaxation in VASP, 6 runs (99 to 102 atoms): 686 to 1,442 s each on 16 vCPUs (AMD EPYC, Intel Xeon).", "r²SCAN response to a field in VASP, 4 runs (99 to 102 atoms): 1,834 to 3,374 s each on 16 vCPUs (AMD EPYC, Intel Xeon).", "r²SCAN+rVV10 force constants in VASP, 4 runs (99 to 102 atoms): 685 to 3,382 s each on 16 vCPUs (AMD EPYC, Intel Xeon).", "r²SCAN+rVV10 elastic constants in VASP, 6 runs (99 to 102 atoms): 994 to 2,285 s each on 16 vCPUs (AMD EPYC, Intel Xeon).", "HSE06 levels in VASP, 4 runs (99 to 102 atoms): 248 to 470 s each on 16 vCPUs (AMD EPYC, Intel Xeon).", "r²SCAN optical spectrum in VASP, 4 runs (99 to 102 atoms): 975 to 1,398 s each on 16 vCPUs (AMD EPYC)."]}